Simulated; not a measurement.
{"material": "AlN with Zr on 6.25% of the cation sites and compensating vacancies on 2.08% of the cation sites, as a (0001) film at +2% biaxial strain", "series": ["AlN with 3 X on cation sites and 1 cation vacancy, in a cell of 48 formula units, as a film at +2% strain: the element X changes", "AlN with 3 Zr on cation sites and 1 cation vacancy, in a cell of 48 formula units, as a film: the strain changes"], "method": "Plane-wave PAW DFT in our DFT code, with static nuclei, in a neutral periodic cell of 48 formula units, Al44Zr3N48. Structures were searched with the learned potential PET-MAD, which also proposed the steps, and relaxed on r²SCAN+rVV10's forces at the k-point (¼, ¼, ¼). Values in r²SCAN, PBEsol and LDA are each relaxed again in that functional, on its own lattice, and HSE06's are single points on the r²SCAN+rVV10 structures. Energies, gaps and charges are taken on four k-points that include Γ, after a search for lower electronic states, which also tries spin in the main method, and in the others if the gap is narrow. A gap is between the last filled and the first empty level there, a defect's included. The smooth cutoff is centred at 570 eV, or 510 eV in HSE06. The film is a bulk cell with no surfaces, whose plane is held at this strain from the same composition's stress-free wurtzite phase (positive is tensile). Its height is free. The cations are in one fixed quasi-random arrangement. Coordinations are Hoppe's effective ones, with their weighted bond lengths. The dopants' and vacancies' sites aren't searched again in the reversed state, so it can differ in energy. Uniform reversal is a climbing elastic band on which the columns of atoms along c are held in step. The atoms are otherwise free. A barrier is its top over the starting state. That top wasn't tested for a second unstable direction, so a lower way may lie beside it. The polarisation is half the charge that a reversal moves along c, by Berry phases. Those phases, and the images' and the reversed state's energies, are at (¼, ¼, ¼). The steepest slope is the field along c at which the band's own path would run downhill throughout. Nothing is relaxed in a field, so it only estimates the intrinsic coercive field. Real films switch by nuclei and moving walls, at lower fields. The free path holds no atoms, and its barrier depends on the cell's size. It was searched with PET-MAD, on which its way between the saddles rests. The other methods have only the saddle that is highest in the main one.", "known_errors": ["The checks against measurements give mean differences, for r²SCAN+rVV10 unless another method is named. Our marks were set beforehand. A value's is in brackets, and changes between compositions or stresses have to be within 50% of their size, with 80% going the right way.", "The polarisation, against the remanent one of AlScN, AlBN, AlYN, AlGdN, GaScN and ZnMgO films: 7% off on 15 values (mark 10%); the changes are 37% off; 6 of 6 go the right way. This met our marks.", "The steepest slope of a uniform reversal's energy against its polarisation, in stress-free cells, against alloy films' coercive fields: 4.0 times as large on 9 values (mark 50%). This missed our marks. In clamped AlScN it's 6 times. Films switch by nuclei and moving walls.", "That slope's relative changes, against those of coercive fields: the changes are 39% off; 12 of 14 go the right way. This met our marks.", "Barriers have no measured values. Other dopants weren't checked, nor the effects of vacancies.", "VASP's r²SCAN+rVV10 differs by 1% on 6 barriers (of 228 meV per formula unit on average).", "In undoped crystals, on 24 barriers (of 409 meV per formula unit on average), the differences from the RPA are 3% for r²SCAN+rVV10, 4% for r²SCAN, 8% for PBEsol, 4% for LDA and 2% for HSE06.", "The free path is searched twice, the second time harder, and the lower sound one is kept. ", "Our DFT code warns that the Berry phases' mesh is coarse, but 2×2×4 k-points changed 7 polarisations by 0.2% at most.", "Another quasi-random arrangement of the dopants changed 12 uniform barriers by 4% on average, and 19 meV per formula unit at most."], "starting_state": {"r²SCAN+rVV10": {"a_A": 3.212, "c_A": 4.883, "c_over_a": 1.52, "mean_u": 0.3946, "least_and_most_buckling_of_a_column_A": [0.28, 0.58], "volume_per_cation_site_A3": 21.81, "by_element": {"Al": {"coordination": 4.0, "bond_A": 1.91, "bader_charge_e": 2.5}, "Zr": {"coordination": 4.0, "bond_A": 2.078, "bader_charge_e": 2.33}, "N": {"coordination": 3.9, "bond_A": 1.916, "bader_charge_e": -2.43}}, "mean_stress_in_the_plane_GPa": 8.0}, "gap_eV": {"r²SCAN+rVV10": 2.9, "HSE06": 3.75}}, "uniform_reversal": {"by the layered hexagonal structure": {"motion": "Each buckled layer flattens, and buckles the other way.", "barrier_meV_per_formula_unit": {"r²SCAN+rVV10": 201.2, "r²SCAN": 209.3, "PBEsol": 168.7, "LDA": 167.8, "HSE06": 198.3}, "polarisation_uC_per_cm2": {"r²SCAN+rVV10": 115.3, "r²SCAN": 115.6, "PBEsol": 113.2, "LDA": 114.5}, "steepest_slope_as_a_field_there_and_back_MV_per_cm": {"r²SCAN+rVV10": [22.0, 22.1], "r²SCAN": [22.7, 22.7], "PBEsol": [18.8, 18.8], "LDA": [19.1, 19.1]}, "reversed_state's_energy_meV_per_formula_unit": {"r²SCAN+rVV10": 0.1, "r²SCAN": 0.1, "PBEsol": 0.1, "LDA": 0.1}, "r²SCAN+rVV10": {"anions'_mean_travel_against_the_cations_A": 1.034, "effective_charge_of_an_anion_over_that_travel_e": -3.04, "images": {"charge_switched_uC_per_cm2": [0.0, 8.0, 19.0, 33.8, 53.1, 80.8, 115.3, 150.3, 177.8, 197.1, 211.9, 222.7, 230.6], "energy_meV_per_formula_unit": [0.0, 11.3, 42.0, 85.9, 134.1, 181.0, 201.4, 180.5, 133.8, 85.8, 41.9, 11.4, 0.1], "largest_force_left_eV_per_A": 0.03}}, "top": {"r²SCAN+rVV10": {"a_A": 3.212, "c_A": 4.33, "c_over_a": 1.348, "mean_u": 0.5, "least_and_most_buckling_of_a_column_A": [-0.05, 0.06], "volume_per_cation_site_A3": 19.35, "by_element": {"Al": {"coordination": 4.0, "bond_A": 1.885, "bader_charge_e": 2.53}, "Zr": {"coordination": 4.4, "bond_A": 2.047, "bader_charge_e": 2.32}, "N": {"coordination": 3.9, "bond_A": 1.892, "bader_charge_e": -2.46}}, "mean_stress_in_the_plane_GPa": -16.7}, "gap_eV": {"r²SCAN+rVV10": 2.93, "HSE06": 3.71}}}}, "lowest_free_path_found": {"search": "PET-MAD relaxed 10 paths, towards 1 reversed state. The one that was kept, by its r²SCAN+rVV10 top, began as the route by the layered hexagonal structure, taken by single columns. It has 20 high summits in PET-MAD, of which r²SCAN+rVV10 refined 1.", "barrier_meV_per_formula_unit": {"r²SCAN+rVV10": 65.5, "r²SCAN": 64.0, "PBEsol": 62.6, "LDA": 63.9, "HSE06": 63.6}, "r²SCAN+rVV10": {"barrier_eV_per_cell": 3.14, "barrier_over_the_lowest_uniform_one": 0.33, "columns_at_the_top": {"under a fifth of the way": 10, "on their way": 1, "over four fifths of the way": 13}}, "top": {"r²SCAN+rVV10": {"a_A": 3.212, "c_A": 4.885, "c_over_a": 1.521, "mean_u": 0.5142, "least_and_most_buckling_of_a_column_A": [-0.58, 0.56], "volume_per_cation_site_A3": 21.82, "by_element": {"Al": {"coordination": 3.9, "bond_A": 1.901, "bader_charge_e": 2.5}, "Zr": {"coordination": 4.2, "bond_A": 2.103, "bader_charge_e": 2.35}, "N": {"coordination": 3.8, "bond_A": 1.908, "bader_charge_e": -2.44}}, "mean_stress_in_the_plane_GPa": 5.6}, "gap_eV": {"r²SCAN+rVV10": 2.74, "HSE06": 3.61}}}, "changes": {"from": "AlN with Zr on 6.25% of the cation sites and compensating vacancies on 2.08% of the cation sites, as a (0001) film at 0% biaxial strain", "the barrier to uniform reversal by the layered hexagonal structure, in meV per formula unit": {"r²SCAN+rVV10": -128.6, "r²SCAN": -126.5, "PBEsol": -123.7, "LDA": -128.9, "HSE06": -126.6, "methods_agree_on_the_sign": "yes"}, "the barrier on the lowest free path found, in meV per formula unit": {"r²SCAN+rVV10": -15.5, "r²SCAN": -14.4, "PBEsol": -16.3, "LDA": -17.3, "HSE06": -14.8, "methods_agree_on_the_sign": "yes"}, "the polarisation that reverses by the layered hexagonal structure, in μC/cm²": {"r²SCAN+rVV10": -10.4, "r²SCAN": -10.1, "PBEsol": -11.0, "LDA": -11.4, "methods_agree_on_the_sign": "yes"}}, "r²SCAN+rVV10_structure_at_the_top_by_the_layered_hexagonal_structure": {"cell_A": [[9.636, 0.0, 0.0], [0.0, 11.127, 0.0], [0.0, 0.0, 8.661]], "fractional_positions": {"Al": "0.0000 0.0027 0.9730; 0.1638 0.2548 0.9741; 0.0008 0.1680 0.2221; 0.1631 0.4194 0.2239; 0.9966 0.0023 0.4727; 0.1633 0.2567 0.4742; 0.0001 0.1691 0.7248; 0.1638 0.4200 0.7252; 0.9983 0.5004 0.9738; 0.1653 0.7474 0.9720; 0.0023 0.6649 0.2235; 0.1619 0.9140 0.2127; 0.9948 0.4974 0.4737; 0.1625 0.7455 0.4737; 0.0004 0.6644 0.7216; 0.1613 0.9151 0.7330; 0.3305 0.9998 0.9731; 0.5012 0.2457 0.9853; 0.3294 0.1696 0.2128; 0.4999 0.4133 0.2188; 0.5028 0.2527 0.4670; 0.3307 0.1687 0.7363; 0.3295 0.5019 0.9859; 0.4967 0.7504 0.9609; 0.3295 0.6684 0.2257; 0.5009 0.9168 0.2108; 0.3335 0.5002 0.4666; 0.5036 0.7459 0.4800; 0.3294 0.6698 0.7206; 0.5027 0.9167 0.7333; 0.6693 0.9989 0.9734; 0.8339 0.2474 0.9734; 0.6689 0.1643 0.2234; 0.8320 0.4116 0.1987; 0.6712 0.9993 0.4718; 0.8340 0.2512 0.4736; 0.6696 0.1626 0.7242; 0.8350 0.4171 0.7485; 0.8385 0.7542 0.9610; 0.8367 0.9187 0.2220; 0.6744 0.4961 0.4736; 0.8347 0.7507 0.4791; 0.6720 0.6684 0.7280; 0.8361 0.9190 0.7220", "Zr": "0.3321 0.0004 0.4732; 0.5089 0.4209 0.7474; 0.6686 0.6572 0.1988", "N": "0.0018 0.0024 0.2223; 0.1656 0.2526 0.2228; 0.0021 0.1672 0.4748; 0.1652 0.4207 0.4723; 0.0011 0.0026 0.7233; 0.1669 0.2533 0.7256; 0.0027 0.1662 0.9721; 0.1659 0.4196 0.9768; 0.9969 0.5008 0.2215; 0.1653 0.7498 0.2228; 0.9984 0.6638 0.4741; 0.1532 0.9097 0.4724; 0.0001 0.5004 0.7261; 0.1645 0.7515 0.7228; 0.0003 0.6672 0.9708; 0.1648 0.9151 0.9734; 0.3309 0.0002 0.2168; 0.4992 0.2440 0.2246; 0.3315 0.1797 0.4743; 0.4982 0.4165 0.4688; 0.3307 0.9991 0.7295; 0.5016 0.2373 0.7260; 0.3297 0.1658 0.9748; 0.4860 0.4092 0.9845; 0.3320 0.5024 0.2270; 0.4893 0.7544 0.2207; 0.3328 0.6686 0.4735; 0.5117 0.9108 0.4733; 0.3241 0.5072 0.7238; 0.4980 0.7505 0.7219; 0.3318 0.6679 0.9727; 0.4982 0.9187 0.9707; 0.6671 0.9971 0.2211; 0.8342 0.2450 0.2218; 0.6668 0.1647 0.4721; 0.8382 0.4115 0.4736; 0.6682 0.9973 0.7241; 0.8320 0.2481 0.7251; 0.6668 0.1635 0.9757; 0.8428 0.4093 0.9736; 0.6678 0.4832 0.2448; 0.8458 0.7556 0.2218; 0.6694 0.6681 0.4775; 0.8348 0.9177 0.4721; 0.6833 0.5073 0.7017; 0.8387 0.7542 0.7199; 0.6682 0.6820 0.9618; 0.8367 0.9197 0.9720"}}, "run_times": ["one route's r²SCAN+rVV10 relaxations and elastic bands in our DFT code, with starts and steps from PET-MAD (95 atoms): 485 s on 8 vCPUs (AMD EPYC 9755).", "a search for paths with PET-MAD, and its r²SCAN+rVV10 saddles in our DFT code, 2 runs (95 atoms): 2,180 to 4,131 s each on 16 vCPUs (Intel Xeon 6975P-C).", "r²SCAN+rVV10 single points in our DFT code, with a search for lower electronic states and Bader charges (95 atoms): 335 s on 8 vCPUs (AMD EPYC 9755).", "the phases, bands and saddle relaxed again in r²SCAN, in our DFT code, with steps from PET-MAD (95 atoms): 473 s on 8 vCPUs (AMD EPYC 9755).", "r²SCAN single points in our DFT code, with a search for lower electronic states (95 atoms): 147 s on 8 vCPUs (AMD EPYC 9755).", "the phases, bands and saddle relaxed again in PBEsol, in our DFT code, with steps from PET-MAD (95 atoms): 298 s on 8 vCPUs (AMD EPYC 9755).", "PBEsol single points in our DFT code, with a search for lower electronic states (95 atoms): 35 s on 8 vCPUs (AMD EPYC 9755).", "the phases, bands and saddle relaxed again in LDA, in our DFT code, with steps from PET-MAD (95 atoms): 251 s on 8 vCPUs (AMD EPYC 9755).", "LDA single points in our DFT code, with a search for lower electronic states (95 atoms): 33 s on 8 vCPUs (AMD EPYC 9755).", "HSE06 single points in our DFT code, with a search for lower electronic states (95 atoms): 22 s on one H100.", "r²SCAN+rVV10 single points in our DFT code, with a search for lower electronic states and Berry phases (95 atoms): 430 s on 8 vCPUs (AMD EPYC 9755).", "r²SCAN single points in our DFT code, with a search for lower electronic states and Berry phases (95 atoms): 270 s on 8 vCPUs (AMD EPYC 9755).", "PBEsol single points in our DFT code, with a search for lower electronic states and Berry phases (95 atoms): 81 s on 8 vCPUs (AMD EPYC 9755).", "LDA single points in our DFT code, with a search for lower electronic states and Berry phases (95 atoms): 61 s on 8 vCPUs (AMD EPYC 9755)."]}